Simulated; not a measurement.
{"formula": "LaMnF7", "space_group": "P2_1/c", "property": "band gap", "method": {"name": "HSE06, without phonons or spin–orbit coupling", "program": "dft", "known_error": "In our tests on 44 magnetic insulators of 3d metals, HSE06 missed the measured gap, mostly an edge of absorption, by 0.7 eV on average, and was usually too wide."}, "notes": ["Excitations within a partly filled d shell can absorb light far below this gap.", "Coordinates of k are in the reciprocal axes of the conventional cell.", "The remaining notes are on the crystal's structure and ground state.", "r²SCAN+U can choose the wrong magnetic order, or give one to a crystal that really has none."], "caution": "The crystal's structure or ground state is in some doubt; see the notes after the results.", "structure": {"cell": {"a": 9.113, "b": 5.428, "c": 12.212, "beta": 118.92}, "sites": [["La", "4e", 0.1904, 0.238, 0.2619], ["Mn", "4e", 0.2768, 0.7436, 0.042], ["F", "4e", 0.0407, 0.6297, 0.7237], ["F", "4e", 0.0506, 0.7372, 0.954], ["F", "4e", 0.2673, 0.5616, 0.163], ["F", "4e", 0.2713, 0.0198, 0.1225], ["F", "4e", 0.2888, 0.5728, 0.4234], ["F", "4e", 0.2848, 0.0358, 0.4638], ["F", "4e", 0.4969, 0.2387, 0.3675]], "relaxed_in": "r²SCAN+U (U = 1.7 eV on Mn)", "starting_structure": "a guess, made by putting other elements into another crystal's structure, and relaxing or resizing it with learned potentials"}, "values": {"band_gap_eV": 5.38, "gap_type": "direct", "valence_top_at": "zone-boundary point k = (0, 0.5, 0)", "conduction_bottom_at": "zone-boundary point k = (0, 0.5, 0)", "least_direct_gap_eV": 5.38, "sizes_of_the_largest_moments_within_atomic_spheres_μB": {"Mn": 2.52}}, "ground_state": {"method": "r²SCAN+U", "program": "dft", "energy_above_hull_meV_per_atom": 0, "band_gap_eV": 3.82, "magnetic_order": "antiferromagnetic", "kind_of_order_is_decided_in_this_method": false}, "notes_on_the_results": {"notes": ["The valence bands are as high at the zone-boundary point k = (0.5, 0, 0), to within 0.01 eV.", "The remaining notes are on the crystal's structure and ground state.", "The magnetic order is undecided, since the lowest states are too close to rank with confidence.", "The gap depends on the order: in r²SCAN+U and on the same k-points, another state, with a net moment of 1.5 μB per formula unit, has a gap that is 0.09 eV narrower."]}, "run_times": {"this_property": ["HSE06 single point with band energies (36 atoms, 12 k-points, bands at 9 k-points, spin-polarised): 2.0 min on 16 vCPUs (AMD EPYC)."]}}